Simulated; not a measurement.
{"formula": "KNaSmNbO5", "space_group": "P4/nmm", "property": "lattice thermal conductivity", "of": {"temperature_K": 300}, "method": {"name": "the phonons' Boltzmann equation with three-phonon, four-phonon and isotope scattering, and wave-like tunnelling between branches, on forces from r²SCAN", "program": "Our DFT code, phono3py 4.13 and FourPhonon 1.3, with our own scripts for the force constants", "known_error": "In our test of r²SCAN near 300 K on 7 crystals with such strongly damped phonons, it was typically a factor of 1.4 from the measured value, and mostly too low."}, "notes": ["The crystal is taken as perfectly ordered, and any mixing of its elements on one kind of site, as in a solid solution, would usually lower the conductivity, and greatly if their masses differ widely.", "The conductivity is a mean over directions, for the perfect lattice as it is at 0 K, whether or not that survives to this temperature.", "The force constants were fitted to the forces in 66 randomly displaced supercells, with Born charges found by perturbation theory in our DFT code with r²SCAN.", "The strongest bonds set the cubic forces' share, which says little of a loosely held atom.", "The carriers' medians are weighted by the heat that each mode carries, and that of the free path needn't be the product of the other two. These medians follow whichever modes still carry the heat, so more scattering can raise them.", "Branches are counted from the lowest at each wavevector.", "The phonons' mesh has 405 wavevectors, and a listed mode's share of the heat is that of all its equivalent wavevectors together. The modes nearest Γ also stand for the longer waves that the mesh misses, so their shares, and those of the lowest frequencies, depend on the mesh.", "Tunnelling between branches is in the conductivity, and is left out of the shares of the heat and of the medians.", "The 4f levels of Sm, which scatter phonons and hold heat in a real crystal, are left out.", "An element's sites are numbered in the order in which the structure lists them.", "Wavevectors q are in the reciprocal axes of the conventional cell.", "Our tests of these vibrations against measurement had no crystal with a partly filled 4f shell in the core.", "The remaining notes are on the crystal's structure and ground state.", "Sm is calculated as trivalent, with its 4f electrons held in the core, so their moment and levels are left out. Its PAW file is pslibrary's, regenerated with an added f projector that was set by agreement with VASP.", "Sm's empty 4f level may really lie below the conduction band, and narrow the gap.", "The gap in r²SCAN is usually too narrow, unless a real 4f level lies inside it."], "caution": "Some of these results are doubtful; see the notes after them.", "values": {"conductivity_W_per_m_K": 2.9, "conductivity_by_axis_W_per_m_K": {"a": 3.3, "b": 3.3, "c": 2.1}, "isotopically_pure_conductivity_W_per_m_K": 2.9, "conductivity_in_100_nm_grains_W_per_m_K": 2.1, "conductivity_by_axis_within_one_100_nm_grain_W_per_m_K": {"a": 2.4, "b": 2.4, "c": 1.5}, "frequency_below_which_heat_is_carried_in_100_nm_grains_cm-1": {"50%": 61, "90%": 378}, "percent_of_heat_by_the_lowest_three_branches_in_100_nm_grains": 54, "lattice_thermal_diffusivity_mm2_per_s": 1.3, "isochoric_heat_capacity_MJ_per_m3_K": 2.26, "heat_carriers": {"median_free_path_nm": 37, "median_speed_km_per_s": 2.5, "median_lifetime_ps": 10, "percent_of_heat_capacity_that_carries_half_the_heat": 0.44}, "frequency_below_which_heat_is_carried_cm-1": {"50%": 49, "90%": 298}, "percent_of_heat_by_frequency_cm-1": {"0 to 50": 52, "50 to 100": 27, "100 to 150": 3, "150 to 200": 4, "200 to 250": 3, "250 to 300": 2, "300 to 350": 2, "350 to 400": 2, "400 to 450": 1, "450 to 500": 1, "over 500": 5}, "percent_of_heat_by_branch": {"1": 20, "2": 25, "3": 22, "4": 3, "5": 7, "6": 2, "7 to 54": 22}, "modes_that_carry_the_most_heat": [{"branch": 3, "at": "q = (1/9, 0, 0)", "equivalent_wavevectors": 4, "frequency_cm-1": 41, "speed_km_per_s": 6.1, "lifetime_ps": 22, "percent_of_heat": 8.1}, {"branch": 2, "at": "q = (1/9, 0, 0)", "equivalent_wavevectors": 4, "frequency_cm-1": 17, "speed_km_per_s": 2.6, "lifetime_ps": 73, "percent_of_heat": 5.0}, {"branch": 3, "at": "q = (1/9, 0, 1/5)", "equivalent_wavevectors": 8, "frequency_cm-1": 52, "speed_km_per_s": 4.7, "lifetime_ps": 10, "percent_of_heat": 4.6}, {"branch": 1, "at": "q = (1/9, 0, 1/5)", "equivalent_wavevectors": 8, "frequency_cm-1": 26, "speed_km_per_s": 2.5, "lifetime_ps": 28, "percent_of_heat": 3.6}, {"branch": 2, "at": "q = (1/9, 0, 1/5)", "equivalent_wavevectors": 8, "frequency_cm-1": 33, "speed_km_per_s": 2.9, "lifetime_ps": 20, "percent_of_heat": 3.4}, {"branch": 1, "at": "q = (1/9, 0, 0)", "equivalent_wavevectors": 4, "frequency_cm-1": 17, "speed_km_per_s": 2.5, "lifetime_ps": 49, "percent_of_heat": 3.2}, {"branch": 2, "at": "q = (1/9, 1/9, 1/5)", "equivalent_wavevectors": 8, "frequency_cm-1": 41, "speed_km_per_s": 3.4, "lifetime_ps": 16, "percent_of_heat": 3.1}, {"branch": 2, "at": "q = (1/9, 1/9, 0)", "equivalent_wavevectors": 4, "frequency_cm-1": 36, "speed_km_per_s": 3.7, "lifetime_ps": 24, "percent_of_heat": 3.1}], "heat_capacity_weighted_anharmonic_linewidth_percent_of_frequency": 4.7, "cubic_forces_at_classical_thermal_displacements_percent_of_harmonic": 16, "four_phonon_percent_of_heat_carrying_phonons_scattering": 12, "tunnelling_percent_of_conductivity": 14}, "structure": {"origin_choice": 2, "cell": {"a": 5.685, "c": 8.23}, "sites": [["K", "2a", 0.75, 0.25, 0], ["Na", "2c", 0.25, 0.25, 0.2413], ["Sm", "2b", 0.75, 0.25, 0.5], ["Nb", "2c", 0.25, 0.25, 0.7414], ["O", "2c", 0.25, 0.25, 0.9651], ["O", "8j", 0.0186, 0.0186, 0.6692]], "relaxed_in": "r²SCAN", "starting_structure": "a calculated one from the Materials Project"}, "ground_state": {"method": "r²SCAN", "program": "our DFT code", "energy_above_hull_meV_per_atom": 0, "magnetic_order_without_4f_moments": "none"}, "notes_on_the_results": {"notes": ["The conductivity would be 16% higher without four-phonon scattering, and unchanged in the relaxation-time approximation.", "Our own correction for the longest sound waves, which phono3py's mesh samples poorly, gives 15% of the conductivity.", "The grains' walls are taken to scatter every phonon. The conductivity in grains includes 0.41 W/(m K) of tunnelling, which was calculated again with the walls' scattering added to the modes' widths. The values by axis within one grain include tunnelling.", "Tunnelling isn't calculated again for the mean values without four-phonon scattering and with one isotope of each element, but is held at 0.40 W/(m K).", "By the fitted force constants, the lowest optical mode at Γ is 66 cm⁻¹, moving the atoms mostly along c, with 90% of its kinetic energy on K and 10% on Sm; and the lowest mode of the waves that double the cell, at M, is 24 cm⁻¹, moving the atoms mostly along c, with 66% of its kinetic energy on K and 19% on O (14% on O2). Under 40 cm⁻¹ the fit can be off by tens of cm⁻¹, and can hide a weak instability. A mode can be low because its atoms are heavy, so these shares needn't show which atom is held most loosely.", "At 300 K its phonons are strongly damped. Heat then also shifts their frequencies, which is left out, and can change the value by a third or more.", "A separate calculation of its harmonic spectrum, by frozen waves, found no imaginary mode at its own wavevectors."]}, "run_times": {"this_property": ["Drawing of randomly displaced supercells: 1 s on 4 vCPUs (AMD EPYC).", "Our DFT code, r²SCAN single point, 62 runs: from 10 s (72 atoms, 4 k-points) to 40 s (90 atoms, 9 k-points) on 16 vCPUs, summing to 18 min.", "Our DFT code, r²SCAN single point, 8 runs (54 atoms, 6 k-points): 23 to 32 s each on 4 vCPUs (AMD EPYC), summing to 3.5 min.", "Our DFT code, r²SCAN DFPT permittivity and Born charges with their ground state (18 atoms, 36 k-points): 77 s on 16 vCPUs (AMD EPYC).", "phono3py and FourPhonon, phonon Boltzmann transport with three-phonon scattering and randomly sampled four-phonon processes, after a fit of force constants to given forces (18 atoms, 405 three-phonon q-points): 2.1 min on 16 vCPUs (AMD EPYC).", "Together these used 6.0 vCPU-hours."]}}